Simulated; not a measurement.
{"formula": "Fe2SbBr8", "space_group": "C2/m", "property": "Bader charges", "method": {"name": "r²SCAN+U+rVV10 (U = 2.5 eV on Fe), with Bader's analysis of the density", "program": "our DFT code", "known_error": "In our tests on over 100 crystals, our DFT code's and VASP's mean charges of an element differed by 0.01 e in the median, and by about 0.3 e at most, in perchlorates, where our DFT code's match a calculation with all the electrons."}, "notes": ["Sites are numbered by element in the order of the structure's list, and are given only where an element's atoms differ by 0.05 e or more.", "A Bader charge is not an oxidation state: in a salt it's usually smaller, and in an alloy it also counts how the atoms share the space.", "Our own script averages the atoms' charges, and gives any maximum of the density on a bond between two like atoms of a non-metal or metalloid to those atoms.", "The values leave out spin–orbit coupling.", "The remaining notes are on the crystal's structure and ground state.", "In our tests on five chlorides and bromides, the gap in r²SCAN with a U was up to 1.5 eV too narrow.", "r²SCAN+U+rVV10 can choose the wrong magnetic order, or give one to a crystal that really has none."], "caution": "The crystal's structure or ground state is in some doubt; see the notes after the results.", "values": {"mean_charges_e": {"Fe": 1.25, "Sb": 1.48, "Br": -0.5}, "charges_of_unlike_sites_e": {"Br1": -0.51, "Br2": -0.56, "Br3": -0.46}, "mean_basin_volumes_Å3": {"Fe": 13.7, "Sb": 19.4, "Br": 37.1}}, "structure": {"cell": {"a": 13.729, "b": 7.741, "c": 6.503, "beta": 91.9}, "sites": [["Fe", "4i", 0.1813, 0, 0.5966], ["Sb", "2a", 0, 0, 0], ["Br", "4i", 0.1774, 0, 0.221], ["Br", "4i", 0.3435, 0, 0.7124], ["Br", "8j", 0.083, 0.2355, 0.7426]], "relaxed_in": "r²SCAN+U+rVV10 (U = 2.5 eV on Fe)", "starting_structure": "a calculated one from the Alexandria database"}, "ground_state": {"method": "r²SCAN+U+rVV10", "program": "our DFT code", "energy_above_hull_meV_per_atom": 94, "magnetic_order": "antiferromagnetic"}, "notes_on_the_results": {"notes": ["The remaining notes are on the crystal's structure and ground state.", "The crystal's relaxation moved far from the starting structure."]}, "run_times": {"this_property": ["Our DFT code, r²SCAN+U+rVV10 single point with Bader charges (22 atoms, 72 k-points, spin-polarised): 44 s on 16 vCPUs (AMD EPYC)."]}}